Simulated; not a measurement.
{"formula": "Ti2IrPd", "space_group": "P4/mmm", "property": "electric field gradients and quadrupole couplings", "method": {"name": "r²SCAN", "program": "our DFT code", "known_error": "These runs use our DFT code's usual PAW data, as the ground state did."}, "notes": ["The gradients are for atoms at rest. Vzz is the tensor's principal value of largest size. A coupling is the size of eQVzz/h, for the isotope's tabulated quadrupole moment Q (Stone, IAEA, INDC(NDS)-0833, 2021).", "Spin–orbit coupling is left out, which can move the gradients at and beside Ir. In our tests it moved some heavy elements' by next to nothing, and Bi's in Bi₂Se₃ by over half.", "The gradients are those of the magnetic state, whose order, uneven filling of the orbitals or slight distortion can give a site a gradient or an asymmetry that the structure's symmetry forbids. Where it makes a site's atoms differ, the largest is given. An NQR line leaves out the hyperfine field of that order, which would split it."], "caution": "Some of these results are doubtful; see the notes after them.", "structure": {"cell": {"a": 4.082, "c": 3.624}, "sites": [["Ti", "2e", 0, 0.5, 0.5], ["Ir", "1a", 0, 0, 0], ["Pd", "1c", 0.5, 0.5, 0]], "relaxed_in": "r²SCAN", "starting_structure": "a calculated one from the Alexandria database"}, "values": {"sites": {"Ti": {"Vzz_1e21_V_per_m2": -1.02, "asymmetry": 0.88, "isotope": "49Ti", "quadrupole_coupling_size_MHz": 6.09, "highest_NQR_line_MHz": 1.2}, "Ir": {"Vzz_1e21_V_per_m2": 4.68, "asymmetry": 0.0, "Vzz_axis": "along c", "isotope": "191Ir", "quadrupole_coupling_size_MHz": 92.4, "highest_NQR_line_MHz": 46.2}, "Pd": {"Vzz_1e21_V_per_m2": 2.41, "asymmetry": 0.0, "isotope": "105Pd", "quadrupole_coupling_size_MHz": 38.5, "highest_NQR_line_MHz": 11.5}}}, "ground_state": {"method": "r²SCAN", "program": "our DFT code", "energy_above_hull_meV_per_atom": 56, "magnetic_order": "antiferromagnetic"}, "notes_on_the_results": {"notes": ["By Löwdin's projections in our DFT code, Ir's d orbitals hold 8.05 electrons, and dxy + dx²−y² − (dxz + dyz)/2 − dz² is −0.03, with z along the axis of Vzz. These counts move charge from anions to cations, so they compare only between sites with like neighbours, and to about 0.03 electron. A positive imbalance makes Vzz more positive, but uneven p orbitals, which aren't counted, often outweigh it.", "The gradient at Pd is what is left of large parts that cancel. In our repeats of gradients over 0.3 × 10²¹ V/m² that passed our other checks, our DFT code's and VASP's sizes differed by over a quarter at 3 of 36 sites of Pd.", "The gradient at Ir is less sure than the known error says.", "At Ti and Pd, a coarser mesh of k-points may change the gradient by up to a quarter, or by 0.04 × 10²¹ V/m² where it is small.", "Where the asymmetry is near 1, Vzz's sign and axis say little.", "The remaining notes are on the crystal's structure and ground state.", "DFT often gives a metal weak moments that the real one lacks, so this one's may not be real."]}, "run_times": {"this_property": ["Our DFT code, r²SCAN single point with electric field gradients (8 atoms, 3,136 k-points, spin-polarised): 76 s on 16 vCPUs (Intel Xeon).", "Our DFT code, r²SCAN single point with electric field gradients on a coarser k-mesh as a check (8 atoms, 1,452 k-points, spin-polarised): 96 s on 4 vCPUs (Intel Xeon).", "Our DFT code, r²SCAN single point (8 atoms, 1,728 k-points, spin-polarised): 35 s on 16 vCPUs (Intel Xeon).", "Together these used 36 vCPU-minutes."]}}